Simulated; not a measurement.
{"material": "amorphous Nb₂Sr₂O₇ on 4H-SiC", "family": "amorphous insulators on GaN and silicon carbide", "design": {"channel": "4H-SiC", "host": "Sr", "guest": "Nb", "share": 0.5, "nitrogen": 0}, "what": "one periodic stack of amorphous Nb₂Sr₂O₇ and 4H-SiC(0001), with two interfaces", "formula": "Nb16Sr16C120H24O68Si120", "method": "Quenched from the melt with the learned potential PET-MAD, and partly relaxed in r²SCAN with the channel's inner planes held. The barriers use this stack's line-up, HSE06 edges for the channel, and dielectric-dependent PBE0 edges for the vibrating glass. The channel is two mirrored halves, whose backs are capped with hydrogen and face each other across a gap.", "check_against_measurements": {"summary": "Barriers for holes were compared with 18 photoemission values from three groups, mostly of simple oxides on GaN. A change of insulator within one group's values was 0.63 eV off, against 1.03 eV for predicting no change, but among the metal oxides alone it was hardly better than predicting no change. Barriers for electrons failed the same check (1.6 eV off, no better than no change), and oxynitrides, the interface's own dipole and the other properties are unchecked.", "properties": {"barrier for holes": {"bar": "missed, with an error in a change of 0.63 eV, where 0.5 was allowed and predicting no change gives 1.03", "least_change_taken_as_resolved": "0.65 eV"}}, "failed": {"barrier for electrons": "an error in a change of 1.63 eV, against a bar of 0.50 and 1.60 for predicting no change"}}, "known_limit": "Against 12 measured cases on GaN and SiC, ten of this method's conduction edges were within about 0.8 eV, as often high as low. MgO's was about 3 eV too low, and that of an oxide of Al and Ti 1.5 eV too high. So a change in the barrier for electrons between insulators was no better than predicting none.", "caveats": ["By our own rule, a cell is partly crystallised if its cations' strongest Bragg peak is over half a perfect crystal's. Glassy ones have 0.15 to 0.4 of it, and some lie between.", "The hybrid's gaps of these glasses can miss those of real films by about 2 eV either way. Silica's is 9.9 eV against a measured 8.9 (Afanas'ev and Stesmans, 2000), and MgO's barriers on GaN are 2.3 eV for holes and 0.1 for electrons, against a measured 1.2 and 2.8 (Supardan and colleagues, 2019)."], "quench_ps": 13.8, "partly_crystallised": false, "strongest_bragg_peak_of_the_cations": 0.246, "barriers_ev": {"electrons": 0.196, "holes": 2.573}, "r2scan_gap_at_one_k_point_ev": 1.605, "largest_force_left_ev_angstrom": 0.045, "structure_from_learned_potential": {"lattice_angstrom": [[9.228, 5.328, 0.0], [-9.228, 5.328, 0.0], [0.0, 0.0, 47.099]], "sites_fractional": [["Si", 0.0047, 0.5008, 0.5807], ["Si", 0.1681, 0.8364, 0.5848], ["Si", 0.9937, 0.9988, 0.5847], ["Si", 0.1687, 0.3316, 0.5839], ["Si", 0.3324, 0.6653, 0.5811], ["Si", 0.3313, 0.164, 0.5803], ["Si", 0.4968, 0.498, 0.5818], ["Si", 0.6681, 0.8343, 0.5818], ["Si", 0.4996, 0.9945, 0.5821], ["Si", 0.6585, 0.3289, 0.5789], ["Si", 0.8325, 0.6549, 0.5846], ["Si", 0.8323, 0.1793, 0.5824], ["C", 0.1676, 0.6695, 0.569], ["C", 0.3343, 0.9982, 0.5688], ["C", 0.1629, 0.1635, 0.5692], ["C", 0.3315, 0.4986, 0.5686], ["C", 0.5002, 0.8301, 0.568], ["C", 0.496, 0.3333, 0.567], ["C", 0.6687, 0.665, 0.5704], ["C", 0.8311, 0.0056, 0.5699], ["C", 0.6617, 0.1638, 0.5679], ["C", 0.833, 0.4943, 0.5681], ["C", 0.9962, 0.83, 0.5709], ["C", 0.0047, 0.3349, 0.5687], ["Si", 0.1667, 0.6676, 0.5287], ["Si", 0.3331, 0.9992, 0.5287], ["Si", 0.1653, 0.1658, 0.529], ["Si", 0.3327, 0.4994, 0.5285], ["Si", 0.5001, 0.8328, 0.5282], ["Si", 0.499, 0.3334, 0.5277], ["Si", 0.6676, 0.6666, 0.5292], ["Si", 0.8331, 0.0013, 0.5292], ["Si", 0.6656, 0.1656, 0.5281], ["Si", 0.8338, 0.4997, 0.5282], ["Si", 0.9992, 0.8327, 0.5299], ["Si", 0.0013, 0.3334, 0.5286], ["C", 0.1667, 0.5, 0.5151], ["C", 0.3333, 0.8333, 0.5151], ["C", 0.1667, 1.0, 0.5151], ["C", 0.3333, 0.3333, 0.5151], ["C", 0.5, 0.6667, 0.5151], ["C", 0.5, 0.1667, 0.5151], ["C", 0.6667, 0.5, 0.5151], ["C", 0.8333, 0.8333, 0.5151], ["C", 0.6667, 1.0, 0.5151], ["C", 0.8333, 0.3333, 0.5151], ["C", 0.0, 0.6667, 0.5151], ["C", 0.0, 0.1667, 0.5151], ["Si", 0.1667, 0.5, 0.4749], ["Si", 0.3333, 0.8333, 0.4749], ["Si", 0.1667, 1.0, 0.4749], ["Si", 0.3333, 0.3333, 0.4749], ["Si", 0.5, 0.6667, 0.4749], ["Si", 0.5, 0.1667, 0.4749], ["Si", 0.6667, 0.5, 0.4749], ["Si", 0.8333, 0.8333, 0.4749], ["Si", 0.6667, 1.0, 0.4749], ["Si", 0.8333, 0.3333, 0.4749], ["Si", 0.0, 0.6667, 0.4749], ["Si", 0.0, 0.1667, 0.4749], ["C", 0.1667, 0.6667, 0.4615], ["C", 0.3333, 0.0, 0.4615], ["C", 0.1667, 0.1667, 0.4615], ["C", 0.3333, 0.5, 0.4615], ["C", 0.5, 0.8333, 0.4615], ["C", 0.5, 0.3333, 0.4615], ["C", 0.6667, 0.6667, 0.4615], ["C", 0.8333, 0.0, 0.4615], ["C", 0.6667, 0.1667, 0.4615], ["C", 0.8333, 0.5, 0.4615], ["C", 0.0, 0.8333, 0.4615], ["C", 0.0, 0.3333, 0.4615], ["Si", 0.1667, 0.6667, 0.4215], ["Si", 0.3333, 0.0, 0.4215], ["Si", 0.1667, 0.1667, 0.4215], ["Si", 0.3333, 0.5, 0.4215], ["Si", 0.5, 0.8333, 0.4215], ["Si", 0.5, 0.3333, 0.4215], ["Si", 0.6667, 0.6667, 0.4215], ["Si", 0.8333, 0.0, 0.4215], ["Si", 0.6667, 0.1667, 0.4215], ["Si", 0.8333, 0.5, 0.4215], ["Si", 0.0, 0.8333, 0.4215], ["Si", 0.0, 0.3333, 0.4215], ["C", 1.0, 0.5, 0.4082], ["C", 0.1667, 0.8333, 0.4082], ["C", 0.0, 0.0, 0.4082], ["C", 0.1667, 0.3333, 0.4082], ["C", 0.3333, 0.6667, 0.4082], ["C", 0.3333, 0.1667, 0.4082], ["C", 0.5, 0.5, 0.4082], ["C", 0.6667, 0.8333, 0.4082], ["C", 0.5, 1.0, 0.4082], ["C", 0.6667, 0.3333, 0.4082], ["C", 0.8333, 0.6667, 0.4082], ["C", 0.8333, 0.1667, 0.4082], ["Si", 1.0, 0.5, 0.368], ["Si", 0.1667, 0.8333, 0.368], ["Si", 0.0, 0.0, 0.368], ["Si", 0.1667, 0.3333, 0.368], ["Si", 0.3333, 0.6667, 0.368], ["Si", 0.3333, 0.1667, 0.368], ["Si", 0.5, 0.5, 0.368], ["Si", 0.6667, 0.8333, 0.368], ["Si", 0.5, 1.0, 0.368], ["Si", 0.6667, 0.3333, 0.368], ["Si", 0.8333, 0.6667, 0.368], ["Si", 0.8333, 0.1667, 0.368], ["C", 0.1667, 0.6667, 0.3546], ["C", 0.3333, 0.0, 0.3546], ["C", 0.1667, 0.1667, 0.3546], ["C", 0.3333, 0.5, 0.3546], ["C", 0.5, 0.8333, 0.3546], ["C", 0.5, 0.3333, 0.3546], ["C", 0.6667, 0.6667, 0.3546], ["C", 0.8333, 0.0, 0.3546], ["C", 0.6667, 0.1667, 0.3546], ["C", 0.8333, 0.5, 0.3546], ["C", 0.0, 0.8333, 0.3546], ["C", 0.0, 0.3333, 0.3546], ["H", 0.1667, 0.6667, 0.3319], ["H", 0.3333, 0.0, 0.3319], ["H", 0.1667, 0.1667, 0.3319], ["H", 0.3333, 0.5, 0.3319], ["H", 0.5, 0.8333, 0.3319], ["H", 0.5, 0.3333, 0.3319], ["H", 0.6667, 0.6667, 0.3319], ["H", 0.8333, 0.0, 0.3319], ["H", 0.6667, 0.1667, 0.3319], ["H", 0.8333, 0.5, 0.3319], ["H", 0.0, 0.8333, 0.3319], ["H", 0.0, 0.3333, 0.3319], ["Si", 0.0044, 0.5029, 0.9967], ["Si", 0.1637, 0.8367, 0.9992], ["Si", 0.0061, 0.0067, 0.0018], ["Si", 0.1688, 0.3381, 0.9994], ["Si", 0.3393, 0.6748, 0.997], ["Si", 0.3367, 0.1715, 0.9986], ["Si", 0.4964, 0.4972, 0.9992], ["Si", 0.6693, 0.8357, 0.0085], ["Si", 0.5028, 0.0109, 0.0006], ["Si", 0.6668, 0.3355, 0.9993], ["Si", 0.8378, 0.6693, 0.9998], ["Si", 0.8286, 0.1637, 0.9984], ["C", 0.1699, 0.6707, 0.0118], ["C", 0.3323, 0.0027, 0.0129], ["C", 0.1713, 0.1726, 0.0135], ["C", 0.3348, 0.5061, 0.0126], ["C", 0.5037, 0.8403, 0.013], ["C", 0.5012, 0.3354, 0.0137], ["C", 0.667, 0.6659, 0.0126], ["C", 0.8365, 0.0026, 0.0141], ["C", 0.6694, 0.1715, 0.014], ["C", 0.8363, 0.5027, 0.012], ["C", 0.9991, 0.8362, 0.0142], ["C", 0.9983, 0.3328, 0.0118], ["Si", 0.167, 0.6667, 0.0523], ["Si", 0.333, 0.0008, 0.053], ["Si", 0.1684, 0.1682, 0.0534], ["Si", 0.3327, 0.5008, 0.0528], ["Si", 0.4994, 0.8343, 0.054], ["Si", 0.4996, 0.333, 0.0532], ["Si", 0.6666, 0.6653, 0.054], ["Si", 0.8345, 0.0015, 0.0545], ["Si", 0.6675, 0.1684, 0.0534], ["Si", 0.8345, 0.5003, 0.0526], ["Si", 0.0002, 0.8334, 0.0537], ["Si", 0.9995, 0.3338, 0.0524], ["C", 0.1667, 0.5, 0.0667], ["C", 0.3333, 0.8333, 0.0667], ["C", 0.1667, 1.0, 0.0667], ["C", 0.3333, 0.3333, 0.0667], ["C", 0.5, 0.6667, 0.0667], ["C", 0.5, 0.1667, 0.0667], ["C", 0.6667, 0.5, 0.0667], ["C", 0.8333, 0.8333, 0.0667], ["C", 0.6667, 1.0, 0.0667], ["C", 0.8333, 0.3333, 0.0667], ["C", 0.0, 0.6667, 0.0667], ["C", 0.0, 0.1667, 0.0667], ["Si", 0.1667, 0.5, 0.1069], ["Si", 0.3333, 0.8333, 0.1069], ["Si", 0.1667, 1.0, 0.1069], ["Si", 0.3333, 0.3333, 0.1069], ["Si", 0.5, 0.6667, 0.1069], ["Si", 0.5, 0.1667, 0.1069], ["Si", 0.6667, 0.5, 0.1069], ["Si", 0.8333, 0.8333, 0.1069], ["Si", 0.6667, 1.0, 0.1069], ["Si", 0.8333, 0.3333, 0.1069], ["Si", 0.0, 0.6667, 0.1069], ["Si", 0.0, 0.1667, 0.1069], ["C", 0.1667, 0.6667, 0.1203], ["C", 0.3333, 0.0, 0.1203], ["C", 0.1667, 0.1667, 0.1203], ["C", 0.3333, 0.5, 0.1203], ["C", 0.5, 0.8333, 0.1203], ["C", 0.5, 0.3333, 0.1203], ["C", 0.6667, 0.6667, 0.1203], ["C", 0.8333, 0.0, 0.1203], ["C", 0.6667, 0.1667, 0.1203], ["C", 0.8333, 0.5, 0.1203], ["C", 0.0, 0.8333, 0.1203], ["C", 0.0, 0.3333, 0.1203], ["Si", 0.1667, 0.6667, 0.1604], ["Si", 0.3333, 0.0, 0.1604], ["Si", 0.1667, 0.1667, 0.1604], ["Si", 0.3333, 0.5, 0.1604], ["Si", 0.5, 0.8333, 0.1604], ["Si", 0.5, 0.3333, 0.1604], ["Si", 0.6667, 0.6667, 0.1604], ["Si", 0.8333, 0.0, 0.1604], ["Si", 0.6667, 0.1667, 0.1604], ["Si", 0.8333, 0.5, 0.1604], ["Si", 0.0, 0.8333, 0.1604], ["Si", 0.0, 0.3333, 0.1604], ["C", 1.0, 0.5, 0.1736], ["C", 0.1667, 0.8333, 0.1736], ["C", 0.0, 0.0, 0.1736], ["C", 0.1667, 0.3333, 0.1736], ["C", 0.3333, 0.6667, 0.1736], ["C", 0.3333, 0.1667, 0.1736], ["C", 0.5, 0.5, 0.1736], ["C", 0.6667, 0.8333, 0.1736], ["C", 0.5, 1.0, 0.1736], ["C", 0.6667, 0.3333, 0.1736], ["C", 0.8333, 0.6667, 0.1736], ["C", 0.8333, 0.1667, 0.1736], ["Si", 1.0, 0.5, 0.2138], ["Si", 0.1667, 0.8333, 0.2138], ["Si", 0.0, 0.0, 0.2138], ["Si", 0.1667, 0.3333, 0.2138], ["Si", 0.3333, 0.6667, 0.2138], ["Si", 0.3333, 0.1667, 0.2138], ["Si", 0.5, 0.5, 0.2138], ["Si", 0.6667, 0.8333, 0.2138], ["Si", 0.5, 1.0, 0.2138], ["Si", 0.6667, 0.3333, 0.2138], ["Si", 0.8333, 0.6667, 0.2138], ["Si", 0.8333, 0.1667, 0.2138], ["C", 0.1667, 0.6667, 0.2272], ["C", 0.3333, 0.0, 0.2272], ["C", 0.1667, 0.1667, 0.2272], ["C", 0.3333, 0.5, 0.2272], ["C", 0.5, 0.8333, 0.2272], ["C", 0.5, 0.3333, 0.2272], ["C", 0.6667, 0.6667, 0.2272], ["C", 0.8333, 0.0, 0.2272], ["C", 0.6667, 0.1667, 0.2272], ["C", 0.8333, 0.5, 0.2272], ["C", 0.0, 0.8333, 0.2272], ["C", 0.0, 0.3333, 0.2272], ["H", 0.1667, 0.6667, 0.2499], ["H", 0.3333, 0.0, 0.2499], ["H", 0.1667, 0.1667, 0.2499], ["H", 0.3333, 0.5, 0.2499], ["H", 0.5, 0.8333, 0.2499], ["H", 0.5, 0.3333, 0.2499], ["H", 0.6667, 0.6667, 0.2499], ["H", 0.8333, 0.0, 0.2499], ["H", 0.6667, 0.1667, 0.2499], ["H", 0.8333, 0.5, 0.2499], ["H", 0.0, 0.8333, 0.2499], ["H", 0.0, 0.3333, 0.2499], ["Sr", 0.9938, 0.8311, 0.6496], ["O", 0.2781, 0.5978, 0.7099], ["Sr", 0.2603, 0.9988, 0.7406], ["O", 0.4687, 0.2944, 0.9151], ["O", 0.2069, 0.1126, 0.6632], ["O", 0.4116, 0.9967, 0.9162], ["Nb", 0.7762, 0.7537, 0.8425], ["O", 0.3678, 0.7076, 0.9634], ["O", 0.8304, 0.614, 0.6189], ["O", 0.0083, 0.2604, 0.6877], ["Sr", 0.389, 0.0403, 0.6529], ["Sr", 0.2571, 0.0695, 0.8878], ["O", 0.7454, 0.1802, 0.7286], ["O", 0.8089, 0.1286, 0.9649], ["Nb", 0.9615, 0.8575, 0.9423], ["Nb", 0.4979, 0.8011, 0.6409], ["O", 0.0832, 0.7661, 0.7088], ["O", 0.3823, 0.4984, 0.9159], ["O", 0.4744, 0.6595, 0.6665], ["Sr", 0.8382, 0.0786, 0.6519], ["O", 0.3283, 0.0672, 0.7902], ["Sr", 0.3638, 0.5528, 0.809], ["O", 0.7235, 0.6193, 0.872], ["Nb", 0.8992, 0.6107, 0.7061], ["O", 0.0143, 0.504, 0.9626], ["O", 0.5927, 0.939, 0.6725], ["Nb", 0.4341, 0.7879, 0.7017], ["O", 0.1343, 0.7505, 0.769], ["O", 0.2053, 0.5236, 0.7679], ["O", 0.4653, 0.1112, 0.7052], ["Sr", 0.676, 0.3614, 0.868], ["O", 0.6037, 0.7731, 0.7177], ["O", 0.9726, 0.5067, 0.7346], ["O", 0.6974, 0.4222, 0.7172], ["O", 0.9222, 0.5382, 0.6691], ["O", 0.284, 0.3736, 0.675], ["O", 0.8826, 0.4325, 0.8369], ["O", 0.0582, 0.8476, 0.9114], ["O", 0.8952, 0.7204, 0.8186], ["O", 0.8405, 0.6787, 0.9645], ["Sr", 0.1696, 0.5146, 0.6591], ["O", 0.6942, 0.2267, 0.9132], ["O", 0.1791, 0.8482, 0.6187], ["O", 0.6585, 0.8326, 0.6175], ["O", 0.4812, 0.4796, 0.6164], ["O", 0.5059, 0.9754, 0.6167], ["Nb", 0.3888, 0.2199, 0.8158], ["O", 0.987, 0.146, 0.7981], ["O", 0.7892, 0.8379, 0.9281], ["O", 0.038, 0.5071, 0.8925], ["O", 0.366, 0.8374, 0.734], ["Sr", 0.601, 0.9081, 0.9375], ["O", 0.005, 0.4984, 0.6166], ["Nb", 0.8092, 0.8454, 0.7206], ["Sr", 0.9823, 0.2427, 0.75], ["O", 0.7931, 0.6872, 0.6877], ["O", 0.1776, 0.3399, 0.9647], ["Nb", 0.8196, 0.413, 0.6352], ["O", 0.1846, 0.3366, 0.6187], ["O", 0.4495, 0.1802, 0.85], ["Nb", 0.5309, 0.1746, 0.9352], ["O", 0.2038, 0.6209, 0.8362], ["Nb", 0.3119, 0.333, 0.936], ["Sr", 0.5243, 0.5086, 0.6996], ["O", 0.8304, 0.2255, 0.6159], ["O", 0.3386, 0.6686, 0.6163], ["O", 0.9729, 0.997, 0.6186], ["O", 0.0516, 0.2886, 0.8555], ["O", 0.5578, 0.3781, 0.8027], ["Nb", 0.1716, 0.638, 0.7442], ["O", 0.1358, 0.8399, 0.9654], ["O", 0.6559, 0.3251, 0.9649], ["O", 0.6482, 0.329, 0.6141], ["O", 0.0119, 0.0164, 0.967], ["O", 0.1611, 0.2004, 0.9144], ["O", 0.4925, 0.4899, 0.9652], ["Nb", 0.3571, 0.3215, 0.6414], ["O", 0.8766, 0.9622, 0.8495], ["O", 0.8332, 0.7001, 0.7404], ["O", 0.3459, 0.1827, 0.9638], ["Nb", 0.0454, 0.1332, 0.8325], ["O", 0.5056, 0.3357, 0.6629], ["Sr", 0.9619, 0.3034, 0.9306], ["Sr", 0.1634, 0.8335, 0.8164], ["Nb", 0.0487, 0.4669, 0.8548], ["O", 0.9429, 0.9764, 0.6913], ["O", 0.7399, 0.2638, 0.6652], ["Nb", 0.6602, 0.2392, 0.7037], ["O", 0.1892, 0.1924, 0.728], ["O", 0.328, 0.7924, 0.6688], ["O", 0.8729, 0.9816, 0.7468], ["O", 0.1569, 0.0395, 0.8382], ["O", 0.2661, 0.3029, 0.8205], ["O", 0.3415, 0.174, 0.6149], ["Nb", 0.128, 0.1824, 0.6915], ["Sr", 0.6438, 0.5704, 0.9239], ["O", 0.6116, 0.7037, 0.8231], ["Sr", 0.8018, 0.5392, 0.7816], ["Sr", 0.1887, 0.7094, 0.9306], ["O", 0.5089, 0.0276, 0.9664]]}, "structure_after_r2scan": {"lattice_angstrom": [[9.228, 5.328, 0.0], [-9.228, 5.328, 0.0], [0.0, 0.0, 47.099]], "sites_fractional": [["Si", 0.0036, 0.4992, 0.5806], ["Si", 0.1678, 0.835, 0.5845], ["Si", 0.9935, 0.997, 0.5845], ["Si", 0.1684, 0.33, 0.5835], ["Si", 0.3314, 0.6635, 0.5809], ["Si", 0.3312, 0.1623, 0.58], ["Si", 0.4964, 0.4964, 0.5814], ["Si", 0.6672, 0.8318, 0.5816], ["Si", 0.4995, 0.9928, 0.582], ["Si", 0.6587, 0.328, 0.5786], ["Si", 0.8322, 0.6536, 0.5844], ["Si", 0.8321, 0.1772, 0.5821], ["C", 0.1668, 0.6679, 0.569], ["C", 0.3344, 0.9971, 0.5688], ["C", 0.1628, 0.1618, 0.5692], ["C", 0.3313, 0.4974, 0.5684], ["C", 0.4996, 0.8284, 0.568], ["C", 0.4958, 0.3318, 0.567], ["C", 0.6682, 0.6634, 0.5703], ["C", 0.8306, 0.0037, 0.57], ["C", 0.6617, 0.1625, 0.5679], ["C", 0.8326, 0.4931, 0.5679], ["C", 0.9962, 0.8289, 0.5708], ["C", 0.0042, 0.3334, 0.5686], ["Si", 0.1665, 0.6672, 0.5287], ["Si", 0.3333, 0.999, 0.5287], ["Si", 0.1652, 0.1655, 0.5289], ["Si", 0.3326, 0.4992, 0.5285], ["Si", 0.4999, 0.8325, 0.5282], ["Si", 0.499, 0.3331, 0.5276], ["Si", 0.6674, 0.6663, 0.5291], ["Si", 0.8329, 0.0011, 0.5291], ["Si", 0.6655, 0.1653, 0.5281], ["Si", 0.8337, 0.4995, 0.5281], ["Si", 0.9992, 0.8324, 0.5298], ["Si", 0.0013, 0.3331, 0.5285], ["C", 0.1667, 0.5, 0.5151], ["C", 0.3333, 0.8333, 0.5151], ["C", 0.1667, 1.0, 0.5151], ["C", 0.3333, 0.3333, 0.5151], ["C", 0.5, 0.6667, 0.5151], ["C", 0.5, 0.1667, 0.5151], ["C", 0.6667, 0.5, 0.5151], ["C", 0.8333, 0.8333, 0.5151], ["C", 0.6667, 1.0, 0.5151], ["C", 0.8333, 0.3333, 0.5151], ["C", 0.0, 0.6667, 0.5151], ["C", 0.0, 0.1667, 0.5151], ["Si", 0.1667, 0.5, 0.4749], ["Si", 0.3333, 0.8333, 0.4749], ["Si", 0.1667, 1.0, 0.4749], ["Si", 0.3333, 0.3333, 0.4749], ["Si", 0.5, 0.6667, 0.4749], ["Si", 0.5, 0.1667, 0.4749], ["Si", 0.6667, 0.5, 0.4749], ["Si", 0.8333, 0.8333, 0.4749], ["Si", 0.6667, 1.0, 0.4749], ["Si", 0.8333, 0.3333, 0.4749], ["Si", 0.0, 0.6667, 0.4749], ["Si", 0.0, 0.1667, 0.4749], ["C", 0.1667, 0.6667, 0.4615], ["C", 0.3333, 0.0, 0.4615], ["C", 0.1667, 0.1667, 0.4615], ["C", 0.3333, 0.5, 0.4615], ["C", 0.5, 0.8333, 0.4615], ["C", 0.5, 0.3333, 0.4615], ["C", 0.6667, 0.6667, 0.4615], ["C", 0.8333, 0.0, 0.4615], ["C", 0.6667, 0.1667, 0.4615], ["C", 0.8333, 0.5, 0.4615], ["C", 0.0, 0.8333, 0.4615], ["C", 0.0, 0.3333, 0.4615], ["Si", 0.1667, 0.6667, 0.4215], ["Si", 0.3333, 0.0, 0.4215], ["Si", 0.1667, 0.1667, 0.4215], ["Si", 0.3333, 0.5, 0.4215], ["Si", 0.5, 0.8333, 0.4215], ["Si", 0.5, 0.3333, 0.4215], ["Si", 0.6667, 0.6667, 0.4215], ["Si", 0.8333, 0.0, 0.4215], ["Si", 0.6667, 0.1667, 0.4215], ["Si", 0.8333, 0.5, 0.4215], ["Si", 0.0, 0.8333, 0.4215], ["Si", 0.0, 0.3333, 0.4215], ["C", 1.0, 0.5, 0.4082], ["C", 0.1667, 0.8333, 0.4082], ["C", 0.0, 0.0, 0.4082], ["C", 0.1667, 0.3333, 0.4082], ["C", 0.3333, 0.6667, 0.4082], ["C", 0.3333, 0.1667, 0.4082], ["C", 0.5, 0.5, 0.4082], ["C", 0.6667, 0.8333, 0.4082], ["C", 0.5, 1.0, 0.4082], ["C", 0.6667, 0.3333, 0.4082], ["C", 0.8333, 0.6667, 0.4082], ["C", 0.8333, 0.1667, 0.4082], ["Si", 1.0, 0.5, 0.368], ["Si", 0.1667, 0.8333, 0.368], ["Si", 0.0, 0.0, 0.368], ["Si", 0.1667, 0.3333, 0.368], ["Si", 0.3333, 0.6667, 0.368], ["Si", 0.3333, 0.1667, 0.368], ["Si", 0.5, 0.5, 0.368], ["Si", 0.6667, 0.8333, 0.368], ["Si", 0.5, 1.0, 0.368], ["Si", 0.6667, 0.3333, 0.368], ["Si", 0.8333, 0.6667, 0.368], ["Si", 0.8333, 0.1667, 0.368], ["C", 0.1667, 0.6667, 0.3546], ["C", 0.3333, 0.0, 0.3546], ["C", 0.1667, 0.1667, 0.3546], ["C", 0.3333, 0.5, 0.3546], ["C", 0.5, 0.8333, 0.3546], ["C", 0.5, 0.3333, 0.3546], ["C", 0.6667, 0.6667, 0.3546], ["C", 0.8333, 0.0, 0.3546], ["C", 0.6667, 0.1667, 0.3546], ["C", 0.8333, 0.5, 0.3546], ["C", 0.0, 0.8333, 0.3546], ["C", 0.0, 0.3333, 0.3546], ["H", 0.1667, 0.6667, 0.3319], ["H", 0.3333, 0.0, 0.3319], ["H", 0.1667, 0.1667, 0.3319], ["H", 0.3333, 0.5, 0.3319], ["H", 0.5, 0.8333, 0.3319], ["H", 0.5, 0.3333, 0.3319], ["H", 0.6667, 0.6667, 0.3319], ["H", 0.8333, 0.0, 0.3319], ["H", 0.6667, 0.1667, 0.3319], ["H", 0.8333, 0.5, 0.3319], ["H", 0.0, 0.8333, 0.3319], ["H", 0.0, 0.3333, 0.3319], ["Si", 0.0033, 0.5014, 0.9968], ["Si", 0.1625, 0.8352, 0.9993], ["Si", 0.0053, 0.0057, 0.0016], ["Si", 0.1681, 0.3369, 0.9995], ["Si", 0.3385, 0.6734, 0.9972], ["Si", 0.3362, 0.1703, 0.9987], ["Si", 0.4955, 0.4958, 0.9993], ["Si", 0.6688, 0.8346, 0.0086], ["Si", 0.5017, 0.009, 0.0009], ["Si", 0.6664, 0.3344, 0.9992], ["Si", 0.8368, 0.668, 0.9998], ["Si", 0.8277, 0.1621, 0.9988], ["C", 0.169, 0.6696, 0.0116], ["C", 0.3313, 0.0013, 0.0128], ["C", 0.1708, 0.1717, 0.0133], ["C", 0.334, 0.5047, 0.0126], ["C", 0.5028, 0.839, 0.0132], ["C", 0.5009, 0.3344, 0.0136], ["C", 0.6661, 0.6647, 0.0125], ["C", 0.8362, 0.0016, 0.0142], ["C", 0.6685, 0.1704, 0.014], ["C", 0.8356, 0.5015, 0.0119], ["C", 0.9983, 0.8352, 0.0141], ["C", 0.998, 0.3318, 0.0117], ["Si", 0.1668, 0.6664, 0.0522], ["Si", 0.3327, 0.0007, 0.053], ["Si", 0.1683, 0.1679, 0.0533], ["Si", 0.3325, 0.5004, 0.0527], ["Si", 0.4995, 0.8341, 0.0541], ["Si", 0.4995, 0.3327, 0.0532], ["Si", 0.6664, 0.6652, 0.054], ["Si", 0.8344, 0.001, 0.0546], ["Si", 0.6673, 0.1683, 0.0534], ["Si", 0.8344, 0.5001, 0.0526], ["Si", 0.0, 0.8332, 0.0536], ["Si", 0.9993, 0.3335, 0.0524], ["C", 0.1667, 0.5, 0.0667], ["C", 0.3333, 0.8333, 0.0667], ["C", 0.1667, 1.0, 0.0667], ["C", 0.3333, 0.3333, 0.0667], ["C", 0.5, 0.6667, 0.0667], ["C", 0.5, 0.1667, 0.0667], ["C", 0.6667, 0.5, 0.0667], ["C", 0.8333, 0.8333, 0.0667], ["C", 0.6667, 1.0, 0.0667], ["C", 0.8333, 0.3333, 0.0667], ["C", 0.0, 0.6667, 0.0667], ["C", 0.0, 0.1667, 0.0667], ["Si", 0.1667, 0.5, 0.1069], ["Si", 0.3333, 0.8333, 0.1069], ["Si", 0.1667, 1.0, 0.1069], ["Si", 0.3333, 0.3333, 0.1069], ["Si", 0.5, 0.6667, 0.1069], ["Si", 0.5, 0.1667, 0.1069], ["Si", 0.6667, 0.5, 0.1069], ["Si", 0.8333, 0.8333, 0.1069], ["Si", 0.6667, 1.0, 0.1069], ["Si", 0.8333, 0.3333, 0.1069], ["Si", 0.0, 0.6667, 0.1069], ["Si", 0.0, 0.1667, 0.1069], ["C", 0.1667, 0.6667, 0.1203], ["C", 0.3333, 0.0, 0.1203], ["C", 0.1667, 0.1667, 0.1203], ["C", 0.3333, 0.5, 0.1203], ["C", 0.5, 0.8333, 0.1203], ["C", 0.5, 0.3333, 0.1203], ["C", 0.6667, 0.6667, 0.1203], ["C", 0.8333, 0.0, 0.1203], ["C", 0.6667, 0.1667, 0.1203], ["C", 0.8333, 0.5, 0.1203], ["C", 0.0, 0.8333, 0.1203], ["C", 0.0, 0.3333, 0.1203], ["Si", 0.1667, 0.6667, 0.1604], ["Si", 0.3333, 0.0, 0.1604], ["Si", 0.1667, 0.1667, 0.1604], ["Si", 0.3333, 0.5, 0.1604], ["Si", 0.5, 0.8333, 0.1604], ["Si", 0.5, 0.3333, 0.1604], ["Si", 0.6667, 0.6667, 0.1604], ["Si", 0.8333, 0.0, 0.1604], ["Si", 0.6667, 0.1667, 0.1604], ["Si", 0.8333, 0.5, 0.1604], ["Si", 0.0, 0.8333, 0.1604], ["Si", 0.0, 0.3333, 0.1604], ["C", 1.0, 0.5, 0.1736], ["C", 0.1667, 0.8333, 0.1736], ["C", 0.0, 0.0, 0.1736], ["C", 0.1667, 0.3333, 0.1736], ["C", 0.3333, 0.6667, 0.1736], ["C", 0.3333, 0.1667, 0.1736], ["C", 0.5, 0.5, 0.1736], ["C", 0.6667, 0.8333, 0.1736], ["C", 0.5, 1.0, 0.1736], ["C", 0.6667, 0.3333, 0.1736], ["C", 0.8333, 0.6667, 0.1736], ["C", 0.8333, 0.1667, 0.1736], ["Si", 1.0, 0.5, 0.2138], ["Si", 0.1667, 0.8333, 0.2138], ["Si", 0.0, 0.0, 0.2138], ["Si", 0.1667, 0.3333, 0.2138], ["Si", 0.3333, 0.6667, 0.2138], ["Si", 0.3333, 0.1667, 0.2138], ["Si", 0.5, 0.5, 0.2138], ["Si", 0.6667, 0.8333, 0.2138], ["Si", 0.5, 1.0, 0.2138], ["Si", 0.6667, 0.3333, 0.2138], ["Si", 0.8333, 0.6667, 0.2138], ["Si", 0.8333, 0.1667, 0.2138], ["C", 0.1667, 0.6667, 0.2272], ["C", 0.3333, 0.0, 0.2272], ["C", 0.1667, 0.1667, 0.2272], ["C", 0.3333, 0.5, 0.2272], ["C", 0.5, 0.8333, 0.2272], ["C", 0.5, 0.3333, 0.2272], ["C", 0.6667, 0.6667, 0.2272], ["C", 0.8333, 0.0, 0.2272], ["C", 0.6667, 0.1667, 0.2272], ["C", 0.8333, 0.5, 0.2272], ["C", 0.0, 0.8333, 0.2272], ["C", 0.0, 0.3333, 0.2272], ["H", 0.1667, 0.6667, 0.2499], ["H", 0.3333, 0.0, 0.2499], ["H", 0.1667, 0.1667, 0.2499], ["H", 0.3333, 0.5, 0.2499], ["H", 0.5, 0.8333, 0.2499], ["H", 0.5, 0.3333, 0.2499], ["H", 0.6667, 0.6667, 0.2499], ["H", 0.8333, 0.0, 0.2499], ["H", 0.6667, 0.1667, 0.2499], ["H", 0.8333, 0.5, 0.2499], ["H", 0.0, 0.8333, 0.2499], ["H", 0.0, 0.3333, 0.2499], ["Sr", 0.9924, 0.8254, 0.6488], ["O", 0.2734, 0.5872, 0.7096], ["Sr", 0.2594, 0.9894, 0.7404], ["O", 0.4713, 0.2929, 0.9152], ["O", 0.202, 0.1022, 0.6632], ["O", 0.4029, 0.9935, 0.9165], ["Nb", 0.7745, 0.7415, 0.8428], ["O", 0.3673, 0.7057, 0.9636], ["O", 0.8307, 0.6125, 0.6185], ["O", 0.0061, 0.2518, 0.6867], ["Sr", 0.3877, 0.0358, 0.6524], ["Sr", 0.2577, 0.0691, 0.8877], ["O", 0.7456, 0.1735, 0.7283], ["O", 0.8076, 0.1253, 0.9653], ["Nb", 0.9634, 0.8561, 0.9426], ["Nb", 0.4969, 0.7953, 0.6403], ["O", 0.0814, 0.7604, 0.7082], ["O", 0.3833, 0.4952, 0.9153], ["O", 0.4672, 0.6501, 0.6659], ["Sr", 0.8359, 0.0707, 0.6513], ["O", 0.3227, 0.0582, 0.7903], ["Sr", 0.3617, 0.5448, 0.8095], ["O", 0.7263, 0.6104, 0.8728], ["Nb", 0.8986, 0.6043, 0.7059], ["O", 0.0127, 0.5014, 0.9626], ["O", 0.5908, 0.9291, 0.6724], ["Nb", 0.4307, 0.7769, 0.7011], ["O", 0.1389, 0.7437, 0.7692], ["O", 0.2053, 0.5123, 0.7678], ["O", 0.4643, 0.1052, 0.7055], ["Sr", 0.6768, 0.3514, 0.871], ["O", 0.5989, 0.7595, 0.717], ["O", 0.9725, 0.5021, 0.7349], ["O", 0.6957, 0.4153, 0.7173], ["O", 0.9177, 0.5247, 0.6696], ["O", 0.281, 0.3638, 0.6748], ["O", 0.8735, 0.4201, 0.8367], ["O", 0.0574, 0.8463, 0.9112], ["O", 0.8896, 0.7075, 0.8181], ["O", 0.8392, 0.6766, 0.9645], ["Sr", 0.1675, 0.5068, 0.6583], ["O", 0.6879, 0.2088, 0.9144], ["O", 0.1796, 0.8461, 0.6184], ["O", 0.6579, 0.8281, 0.6174], ["O", 0.4801, 0.4768, 0.6161], ["O", 0.5064, 0.9721, 0.6167], ["Nb", 0.3833, 0.2139, 0.815], ["O", 0.9829, 0.1328, 0.7982], ["O", 0.7909, 0.8366, 0.9282], ["O", 0.0231, 0.4955, 0.8921], ["O", 0.3633, 0.8264, 0.7336], ["Sr", 0.6055, 0.9095, 0.9382], ["O", 0.0023, 0.495, 0.6165], ["Nb", 0.8054, 0.8365, 0.7205], ["Sr", 0.979, 0.231, 0.7502], ["O", 0.7914, 0.6784, 0.6875], ["O", 0.1769, 0.3387, 0.9646], ["Nb", 0.8169, 0.4018, 0.635], ["O", 0.184, 0.3329, 0.6184], ["O", 0.4549, 0.1858, 0.849], ["Nb", 0.5258, 0.1679, 0.9362], ["O", 0.1949, 0.6086, 0.8364], ["Nb", 0.3136, 0.333, 0.9364], ["Sr", 0.522, 0.4992, 0.699], ["O", 0.8299, 0.2235, 0.6159], ["O", 0.336, 0.6648, 0.6161], ["O", 0.9721, 0.994, 0.6184], ["O", 0.0414, 0.2767, 0.8555], ["O", 0.5398, 0.3721, 0.7984], ["Nb", 0.1725, 0.6284, 0.7444], ["O", 0.1335, 0.8371, 0.9653], ["O", 0.655, 0.3229, 0.9648], ["O", 0.6479, 0.3267, 0.6139], ["O", 0.0108, 0.0158, 0.9668], ["O", 0.1642, 0.1996, 0.9145], ["O", 0.4907, 0.4868, 0.9652], ["Nb", 0.3559, 0.3186, 0.6404], ["O", 0.8759, 0.9493, 0.8493], ["O", 0.8328, 0.6936, 0.7404], ["O", 0.3456, 0.1804, 0.9638], ["Nb", 0.0419, 0.1239, 0.8327], ["O", 0.5032, 0.3297, 0.6623], ["Sr", 0.9608, 0.2986, 0.9316], ["Sr", 0.1583, 0.8236, 0.8164], ["Nb", 0.0389, 0.4552, 0.8548], ["O", 0.9379, 0.9677, 0.6913], ["O", 0.7323, 0.2513, 0.665], ["Nb", 0.6591, 0.2321, 0.7037], ["O", 0.1824, 0.181, 0.7281], ["O", 0.3261, 0.7872, 0.6689], ["O", 0.8608, 0.97, 0.747], ["O", 0.1576, 0.0339, 0.8381], ["O", 0.2581, 0.294, 0.8207], ["O", 0.3393, 0.1696, 0.6148], ["Nb", 0.1251, 0.1732, 0.6912], ["Sr", 0.6458, 0.5696, 0.9248], ["O", 0.6083, 0.6927, 0.8243], ["Sr", 0.7919, 0.5258, 0.7805], ["Sr", 0.1868, 0.705, 0.9311], ["O", 0.5064, 0.0233, 0.9666]]}, "definitions": "The barrier for holes is the channel's valence edge less the insulator's, and that for electrons is the insulator's conduction edge less the channel's. By our own rule, the glass's valence edge passes over one filled level for every 20 anions, which in oxides usually puts it 0.2 to 0.7 eV under the highest, and with nitrogen can put it further. Its conduction edge passes over up to as many empty levels that are spread over fewer than ten atoms.", "run_times": ["r²SCAN and HSE06 on the channel's crystal (8 atoms): 8 s on 16 vCPUs (Intel Xeon).", "melt, quench and vibrations of the glass with PET-MAD, 6 runs (99 atoms): 1,498 to 3,215 s each on 4 vCPUs (AMD EPYC).", "r²SCAN relaxation of the glass in the DFT code, 6 runs (99 atoms): 225 to 737 s each on 16 vCPUs (AMD EPYC, Intel Xeon).", "levels of the glass in the DFT code, once with HSE06 and twice with dielectric-dependent PBE0, 6 runs (99 atoms): 317 to 440 s each on 16 vCPUs (AMD EPYC, Intel Xeon).", "melt and quench of the insulator on the channel with PET-MAD, 10 runs (268 atoms): 671 to 1,529 s each on 16 vCPUs (AMD EPYC, Intel Xeon).", "r²SCAN relaxation of the stack in the DFT code, 10 runs (364 atoms): 271 to 565 s each on 16 vCPUs (AMD EPYC, Intel Xeon)."]}